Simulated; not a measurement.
{"formula": "Ni3Sn(PO4)4", "space_group": "Pm", "property": "surface energy and band edges", "of": {"face": "(1 0 -1)", "terminations": ["half a plane of O, with 2 O at 0.55 Å and O at 0.98 Å beneath it as cut", "half a plane of O, with NiO at 0.57 Å beneath it as cut"]}, "method": {"name": "r²SCAN on a slab, with HSE06 for the band edges that are marked so", "program": "dft", "known_error": "Magnets with a gap are untested, and on ten faces of other crystals ionisation energies were on average 0.8 eV too low in r²SCAN and 0.4 eV off in HSE06, and up to 1.7 and 1.1 too low."}, "notes": ["The slab was started in the crystal's magnetic order, and no other was tried at the face.", "The band edges are the crystal's own, and leave out the face's states in the gap, which either side may hold.", "The moments are sizes, for each element's outermost atoms, however deep those lie. Each is within a sphere whose radius is about 0.4 of its atom's shortest bond, so a change in that bond at the face changes the value by that alone.", "The cut leaves half of one plane on each side, and a face that ends in a whole plane can have very different values.", "The cut breaks 8.1 Ni–O (1.85 to 2.22 Å), 1.6 P–O (1.56 Å) and 1.6 Sn–O (2.00 Å) bonds per nm², for the two new faces together.", "The slab's two sides differ, so its energy and stress are their means, and any pair of numbers is in the order of the terminations.", "The slab's atoms weren't shaken in DFT, so any distortion that orders the orbitals at the face may have been missed. In our tests with a U on six faces whose ions have a choice of orbitals, shaking lowered two surface energies, by 12 and 23%.", "The slab is bare and stoichiometric. A learned potential (PET-OMat) chose its cut and starting positions, from which r²SCAN relaxed it, with its middle held. A reconstruction may have been missed.", "The values leave out spin–orbit coupling.", "The remaining notes are on the crystal's structure and ground state.", "r²SCAN can choose the wrong magnetic order, or give one to a crystal that really has none."], "caution": "Some of these results are doubtful; see the notes after them.", "values": {"mean_surface_energy_J_per_m2": 0.85, "ionisation_energy_eV": [6.85, 7.35], "electron_affinity_eV": [6.45, 6.95], "ionisation_energy_hse06_eV": [7.75, 9.0], "electron_affinity_hse06_eV": [6.22, 7.48], "filled_surface_states_above_valence_top_eV": 0.22, "mean_tensile_surface_stress_averaged_over_directions_N_per_m": -1.5, "outer_atoms_move_out_from_slab_middle_A": [{"O": -0.44}, {"O": 0.1}], "moment_within_spheres_of_topmost_atoms_μB": [{"Ni": 1.71}, {"Ni": 1.55}], "their_moment_within_spheres_in_the_crystal_μB": [{"Ni": 1.02}, {"Ni": 1.02}]}, "structure": {"cell": {"a": 4.738, "b": 5.725, "c": 9.668, "beta": 90.48}, "sites": [["Ni", "1a", 0, 0, 0], ["Ni", "1a", 0.367, 0, 0.5003], ["Ni", "1b", 0.5069, 0.5, 0.9523], ["Sn", "1b", 0.8703, 0.5, 0.4492], ["P", "1a", 0.5422, 0, 0.8229], ["P", "1a", 0.8184, 0, 0.3069], ["P", "1b", 0.0516, 0.5, 0.1258], ["P", "1b", 0.311, 0.5, 0.6452], ["O", "1a", 0.1285, 0, 0.3371], ["O", "1a", 0.2215, 0, 0.8432], ["O", "1a", 0.5893, 0, 0.6687], ["O", "1a", 0.7543, 0, 0.1531], ["O", "1b", 0.1161, 0.5, 0.2822], ["O", "1b", 0.2611, 0.5, 0.7991], ["O", "1b", 0.6254, 0.5, 0.6162], ["O", "1b", 0.7304, 0.5, 0.1112], ["O", "2c", 0.1569, 0.2934, 0.568], ["O", "2c", 0.2015, 0.2888, 0.0577], ["O", "2c", 0.6614, 0.2086, 0.3819], ["O", "2c", 0.698, 0.2099, 0.8946]], "relaxed_in": "r²SCAN", "starting_structure": "a calculated one from the Alexandria database", "slab": {"atoms": 240, "thickness_A": 21.3, "surface_cell": {"a": 10.73, "b": 11.45, "gamma": 89.9}}}, "ground_state": {"method": "r²SCAN", "program": "dft", "energy_above_hull_meV_per_atom": 72, "magnetic_order": "antiferromagnetic"}, "notes_on_the_results": {"notes": ["Relaxing forms new O–O bonds of 1.34 Å.", "HSE06 changes the step in potential across the face by 0.6 eV, far more than usual, so its band edges are less sure.", "In r²SCAN+U (U = 2.4 eV on Ni) the crystal is a metal. Here it's relaxed and cut without the U, which our slabs keep only for closed shells, or for magnets with a clear gap. The slab's d or f electrons may still have settled in other orbitals than the crystal's, which isn't checked directly.", "Another cut of this face, which the learned potential puts about as low or lower, wasn't calculated to the end or failed a check.", "The remaining notes are on the crystal's structure and ground state.", "In its magnetic order, a distortion strains the crystal by up to 0.3% and shifts atoms by up to 0.07 Å, which is averaged out in the structure that is given.", "Without a U, the gap in r²SCAN of a compound with moments on an open d shell can be several times too narrow."]}, "run_times": {"this_property": ["The learned potential PET-OMat, first guess at the structure, which DFT may not use (48 atoms): 18 s on 4 vCPUs (Intel Xeon).", "The learned potential PET-OMat, screening and relaxations of candidate slabs, 5 runs: from 12 s (at most 96 atoms) to 23 min (at most 200 atoms, 10 faces) on 16 vCPUs (AMD EPYC), summing to 42 min.", "r²SCAN single point, 20 runs (spin-polarised): from 64 s (48 atoms, 4×4×4 k-mesh) to 33 min (144 atoms, 36 k-points, cell with vacuum) on 16 vCPUs, summing to 3.2 h.", "r²SCAN single point, 4 runs (spin-polarised, cell with vacuum): from 19 min (144 atoms, 64 k-points) to 76 min (240 atoms, 30 k-points) on 32 vCPUs, summing to 2.8 h.", "r²SCAN relaxation in a fixed cell, 8 runs (spin-polarised, cell with vacuum): from 4.7 min (96 atoms, 16 k-points, 4 steps) to 19 min (144 atoms, 25 k-points, 8 steps) on 16 vCPUs, summing to 82 min.", "r²SCAN relaxation in a fixed cell (240 atoms, 16 k-points, spin-polarised, cell with vacuum, 5 steps): 11 min on 32 vCPUs (AMD EPYC).", "r²SCAN single point with band energies, 3 runs (spin-polarised): from 24 s (48 atoms, 18 k-points, bands at 1 k-point) to 18 min (144 atoms, 36 k-points, bands at 14 k-points, cell with vacuum) on 16 vCPUs (AMD EPYC), summing to 20 min.", "r²SCAN single point with band energies, 2 runs (spin-polarised, cell with vacuum): 14 min (144 atoms, 64 k-points, bands at 20 k-points) and 30 min (240 atoms, 30 k-points, bands at 14 k-points) on 32 vCPUs.", "HSE06 single point with band energies (48 atoms, 18 k-points, bands at 3 k-points, spin-polarised): 2.4 min on 32 vCPUs (AMD EPYC).", "HSE06 single point, 3 runs (spin-polarised, cell with vacuum): from 11 min (144 atoms, 4 k-points) to 56 min (96 atoms, 6 k-points) on 16 vCPUs (AMD EPYC), summing to 96 min.", "Together these used 238 vCPU-hours.", "These runs were for 5 cuts of its faces together."]}}